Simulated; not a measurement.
{"formula": "Ba3Mo2O9", "space_group": "R-3c", "property": "pair of antisites", "of": {"defect": "Ba and Mo on each other's sites", "ends_as": "another defect, in which an exchanged atom lies far from the site that it was given", "charge": 0}, "method": {"name": "r²SCAN supercell, relaxed in a fixed cell", "program": "dft", "known_error": "It wasn't checked against measurement; in our tests larger cells changed it by up to 0.52 eV, and may change it by more where the two atoms aren't neighbours or leave their sites."}, "notes": ["Two nearby atoms of unlike elements, from among Ba and Mo, were exchanged in a supercell of 84 atoms that repeats every 10.1 Å, and all atoms were relaxed in the fixed cell.", "Only the neutral defect was calculated, though in a crystal with a gap a charged one may cost less.", "The remaining notes are on the crystal's structure and ground state.", "In a wide-gap oxide of Ti, V, Nb, Ta, Mo or W, the gap in r²SCAN is typically 0 to 15% below the measured edge of absorption, by our tests."], "caution": "Some of these results are doubtful; see the notes after them.", "values": {"energy_to_exchange_two_nearby_atoms_eV": 5.85}, "structure": {"cell": {"a": 10.131, "c": 13.934}, "sites": [["Ba", "18e", 0.327, 0, 0.25], ["Mo", "12c", 0, 0, 0.1441], ["O", "18e", 0.8537, 0, 0.25], ["O", "36f", 0.0004, 0.161, 0.4102]], "relaxed_in": "r²SCAN", "starting_structure": "a calculated one from the Alexandria database"}, "ground_state": {"method": "r²SCAN", "program": "dft", "energy_above_hull_meV_per_atom": 8, "magnetic_order": "none"}, "notes_on_the_results": {"notes": ["The cheapest pair is Ba–Mo (3.51 Å), whose exchange takes 5.85 eV.", "The exchanged Mo ends 1.0 Å from the site that it was given, so the energy is that of what the swap turns into, and not of a plain pair of antisites. The distances that shorten by 0.4 Å or more, to under 3.6 Å, are 2 Mo–O from 2.96 to 1.75 Å, 1 Mo–O from 3.02 to 1.87 Å, 1 Mo–O from 2.87 to 1.89 Å, 2 Ba–O from 2.99 to 2.54 Å, 1 Ba–Mo from 4.01 to 3.35 Å, 1 Ba–Mo from 4.05 to 3.55 Å and 20 more, which may include new bonds. In all, 1 Mo, 1 Ba and 4 O move by 0.7 to 2.0 Å.", "The crystal's gap in r²SCAN is 3.13 eV, and the swap leaves 6.0 electrons in it, about 0.5 eV above the valence band.", "A learned potential (PET-OMat) gave DFT its first guess. It also pushed the atoms around this pair to look for other minima, and the lowest that it reached in that way led DFT to the form that counts. A further pair was relaxed only with that potential, which can't rule out Ba–Mo (3.63 Å)."]}, "run_times": {"this_property": ["The learned potential PET-OMat, relaxations of a supercell with an antisite pair (84 atoms, 2 defect positions): 2.1 min on 16 vCPUs (AMD EPYC).", "r²SCAN relaxation in a fixed cell, 2 runs (84 atoms, 9 k-points, 7 steps): 77 s to 2.1 min each on 16 vCPUs (Intel Xeon).", "r²SCAN single point, 3 runs (84 atoms): from 56 s to 76 s (both of those: 9 k-points, spin-polarised) on 16 vCPUs (Intel Xeon), summing to 3.4 min.", "r²SCAN single point, 2 runs (28 atoms): 7 s (27 k-points) and 12 s (54 k-points) on 4 vCPUs (AMD EPYC 9R45).", "Together these used 2.4 vCPU-hours.", "Its runs, timed or not, include those on the perfect crystal."]}}